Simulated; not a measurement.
{"conductor": "Mo (bcc)", "grain_boundary": "asymmetric 35.4° boundary (1 -4 1)/(-11 -4 5) (Σ27)", "guest": "C", "series": ["One C atom in each repeat of the asymmetric 35.4° boundary (1 -4 1)/(-11 -4 5) (Σ27) of Mo (bcc)"], "method_of_the_energies": "Plane-wave PAW DFT in our DFT code, at 0 K, without vibrations or spin–orbit coupling. The periodic cell has 250 atoms, and two boundaries about 16 Å apart, which an inversion makes alike. r²SCAN relaxed its atoms (to 0.015 eV/Å, on a coarser mesh, and without the program's test for saddles) and its third vector. The energies are single points on a mesh of 16 k-points in the whole zone, in a single layer along the normal, with a Gaussian smearing of 0.15 eV extrapolated to none, and with the search for lower electronic states on. Those in PBEsol and RPBE are on r²SCAN's structures, scaled evenly to each method's own bulk volume. The plane waves fade out smoothly around 540 eV in r²SCAN, 510 eV in PBEsol and 510 eV in RPBE. The segregation energy is the cost of moving the guest to the boundary from the perfect crystal, so a negative one favours the boundary. In the perfect crystal the guest has the lowest of 2 forms that r²SCAN relaxed, in holes that a learned potential proposed or in an atom's place. That cell is fixed, and has 144 sites and 64 k-points. Any of the host's atoms that are gained or lost count at the bulk's energy. The clean boundary has the same cutoffs and k-points.", "method_of_the_resistance": "Landauer transmission at zero bias between two semi-infinite perfect crystals, from plane-wave PAW DFT in our DFT code, in r²SCAN, PBEsol and LAK (the meta-GGA of Lebeda, Aschebrock and Kümmel), all on one structure. The junction's potential comes from a slab of 367 atoms, with about 15 Å or more of each crystal, k-points that span 38 Å or more, a Gaussian smearing of 0.1 eV and no search for lower electronic states. Each crystal's potential comes from a bulk run of its own. The plane waves fade out smoothly around 540 eV in r²SCAN, 510 eV in PBEsol and 570 eV in LAK. The conductance per area, G, is averaged over the electrons' energies at 300 K, with the atoms at rest, and is summed over 42 inequivalent k-points in r²SCAN, on a fixed mesh of 10×8. With G₁ and G₂ the perfect crystals' ballistic conductances, the specific resistance is 1/G − (1/G₁ + 1/G₂)/2, a formula that takes the arriving electrons' directions to be randomised. 1 fΩ m² is 10⁻¹⁵ Ω m². The junction is one boundary of the periodic cell, cut midway to the next on each side, and not relaxed again. The program's second, refined self-consistent run was left out.", "structure_found_by": "The clean boundary is the lowest that r²SCAN relaxed after a search on learned potentials. The learned potential PET-MAD relaxed one C atom in each of 211 of the boundary's holes, which gave 67 unlike sites that lie within 4 Å of its plane and beside a disturbed atom. This series takes that potential's three lowest, and others spread evenly over its ranks. This one was number 57 from the lowest, and r²SCAN relaxed it, with no annealing. The guests repeat with the cell.", "tests": "For three lone O and C atoms at such boundaries in Ru and Cu, finer meshes at the boundary changed the segregation energy by at most 0.025 eV (2.5%). A finer sum over k-points, with 15 Å of each crystal in place of 11, changed the added resistance by at most 3% of itself. Thicker grains weren't tested with a guest. Without one, grains about 1.7 times as thick changed the resistance by 7% in MoSi2, by 4% in Cu and by under 2% in seven other conductors. On 15 ordered grain boundaries in 11 conductors, 25 Å of each crystal in the slab changed the resistance by at most 0.5%. As a second code, SIESTA with TBtrans repeated 21 of our smaller general boundaries and faults in PBEsol, on the same structures and by the same formula. Of those, 9 had guests, and all were drawn at random. Our DFT code's whole resistance differed from SIESTA's by a median 0.9%, and by at most 19%.", "lab_check": "We found no usable measurement of what a known amount of an impurity adds to a boundary's resistance. On elemental metals' clean boundaries this method missed its lab check, as in earlier studies, since real polycrystals resisted up to several times as much. These energies haven't been compared with measurements.", "geometry": {"chosen": "At random, from the boundaries with unlike planes on the two sides that fit a small periodic cell, are turned by over 15° and lie over 10° from a symmetric one, leaving out those near Σ3 to Σ11. It stands for a general boundary, but isn't a draw from a real film's.", "lower grain": {"plane": "(1 -4 1)", "along_x": "[-1 -1 -3]"}, "upper grain": {"plane": "(-11 -4 5)", "along_x": "[-1 -1 -3]"}, "disorientation_deg": 35.4, "that_smallest_equivalent_rotation's_axis_from_the_boundary's_normal_deg": 18, "sigma": 27, "largest_strain_of_either_grain_in_the_plane_percent": 0.0, "r²SCAN_lattice_constants_A": [3.151, 3.151, 3.151]}, "guests_per_nm2": 0.79, "segregation_energy_eV": {"r²SCAN": -0.34, "PBEsol": -0.4, "RPBE": -0.35}, "resistance": {"r²SCAN": {"specific_resistance_fOhm_m2": 0.977, "conductance_per_fOhm_m2": 0.5565, "perfect_crystal's_ballistic_conductance_per_fOhm_m2": {"lower grain": 1.23, "upper grain": 1.21}, "percent_of_channels_reflected": {"lower grain": 54.7, "upper grain": 54.0}, "percent_that_must_reflect_for_want_of_a_channel_at_the_same_wavevector_of_this_cell": {"lower grain": 3.0, "upper grain": 2.0}, "change_in_the_resistance_on_every_other_k_point_percent": 0.4}, "PBEsol": {"specific_resistance_fOhm_m2": 0.941, "conductance_per_fOhm_m2": 0.5763, "perfect_crystal's_ballistic_conductance_per_fOhm_m2": {"lower grain": 1.27, "upper grain": 1.25}, "percent_of_channels_reflected": {"lower grain": 54.6, "upper grain": 53.9}, "percent_that_must_reflect_for_want_of_a_channel_at_the_same_wavevector_of_this_cell": {"lower grain": 3.0, "upper grain": 2.0}, "change_in_the_resistance_on_every_other_k_point_percent": 0.7}, "LAK": {"specific_resistance_fOhm_m2": 1.03, "conductance_per_fOhm_m2": 0.5321, "perfect_crystal's_ballistic_conductance_per_fOhm_m2": {"lower grain": 1.19, "upper grain": 1.16}, "percent_of_channels_reflected": {"lower grain": 55.1, "upper grain": 54.3}, "percent_that_must_reflect_for_want_of_a_channel_at_the_same_wavevector_of_this_cell": {"lower grain": 4.0, "upper grain": 2.0}, "change_in_the_resistance_on_every_other_k_point_percent": -0.3}}, "its_range_across_methods_as_percent_of_their_mean": 8.9, "resistivity_that_one_such_boundary_across_a_line_every_10_nm_would_add_uOhm_cm": {"r²SCAN": 9.77, "PBEsol": 9.41, "LAK": 10.3}, "the_clean_boundary": {"r²SCAN_energy_J_m2": 2.17, "specific_resistance_fOhm_m2": {"r²SCAN": 0.944, "PBEsol": 0.908, "LAK": 0.996}}, "added_resistance": {"fOhm_m2": {"r²SCAN": 0.033, "PBEsol": 0.033, "LAK": 0.032}, "as_percent_of_the_clean": {"r²SCAN": 3.4, "PBEsol": 3.6, "LAK": 3.3}, "agreement": "Every method has the resistance rise.", "fOhm_m2_on_every_other_k_point": {"r²SCAN": 0.038, "PBEsol": 0.038, "LAK": 0.034}}, "the_boundary": {"about": "In r²SCAN, against the perfect crystal with as many atoms. An atom is disturbed if its dozen or so nearest neighbours lie, as a root mean square, over 0.27 Å from their places on either side. Those counts, the distances and the holes are of the host's atoms alone. A guest's neighbours reach to 1.25 times its shortest bond to another element, allowing for the atoms' sizes.", "guests": [{"height_over_the_boundary's_plane_A": 1.2, "neighbours_A": [["Mo", 1.98], ["Mo", 1.98], ["Mo", 2.11], ["Mo", 2.13], ["Mo", 2.17], ["Mo", 2.31]], "Voronoi_volume_A3": 9.5, "Bader_charge_e": -1.52}], "the_guest_in_the_bulk": {"sort": "an added atom", "neighbours_A": [["Mo", 1.95], ["Mo", 1.95], ["Mo", 2.18], ["Mo", 2.18], ["Mo", 2.18], ["Mo", 2.18]], "Voronoi_volume_A3": 9.2, "Bader_charge_e": -1.56}, "farthest_that_a_host_atom_moved_A": 0.5, "with_the_guests": {"repeat's_area_A2": 126.3, "excess_volume_A3_per_A2": 0.3, "disturbed_atoms_per_nm2": 30.9, "thickness_of_their_layer_A": 5.7, "change_in_pairs_within_3.8_A_per_nm2": {"Mo–Mo": -9.5}, "shortest_distances_A": {"Mo–Mo": {"here": 2.39, "in_the_bulk": 2.73}}, "roomiest_hole's_distance_to_its_atoms_A": {"here": 2.28, "in_the_bulk": 1.76}}, "clean": {"repeat's_area_A2": 126.3, "excess_volume_A3_per_A2": 0.23, "disturbed_atoms_per_nm2": 28.5, "thickness_of_their_layer_A": 4.8, "change_in_pairs_within_3.8_A_per_nm2": {"Mo–Mo": -9.5}, "shortest_distances_A": {"Mo–Mo": {"here": 2.41, "in_the_bulk": 2.73}}, "roomiest_hole's_distance_to_its_atoms_A": {"here": 2.3, "in_the_bulk": 1.76}}}, "structure": {"repeat_in_the_plane_A": [[10.4499, 0.0, 0.0], [0.475, 12.0915, 0.0]], "lower_crystal": {"fills_the_heights_below_A": 0.0, "vectors_A": [[-1.9, -4.0305, 0.0], [5.225, 0.0, 0.0], [-2.85, -1.1196, 0.7426]], "atoms_A": [["Mo", 7.837, 8.621, -0.371]]}, "atoms_between_A": [["Mo", 3.095, 3.479, 0.317], ["Mo", 8.325, 3.476, 0.335], ["Mo", 1.659, 11.529, 0.379], ["Mo", 6.89, 11.529, 0.386], ["Mo", 4.979, 7.496, 0.399], ["Mo", 10.206, 7.494, 0.407], ["Mo", 5.473, 2.357, 1.079], ["Mo", 0.248, 2.353, 1.085], ["Mo", 2.127, 6.385, 1.123], ["Mo", 7.359, 6.384, 1.144], ["Mo", 4.031, 10.4, 1.153], ["Mo", 9.264, 10.397, 1.168], ["Mo", 2.606, 1.237, 1.803], ["Mo", 7.846, 1.231, 1.826], ["Mo", 4.506, 5.272, 1.83], ["Mo", 9.728, 5.27, 1.847], ["Mo", 1.171, 9.28, 1.902], ["Mo", 6.404, 9.285, 1.909], ["Mo", 1.653, 4.158, 2.532], ["Mo", 6.892, 4.159, 2.553], ["Mo", 4.994, 0.109, 2.572], ["Mo", 10.217, 0.107, 2.6], ["Mo", 3.545, 8.163, 2.647], ["Mo", 8.766, 8.164, 2.67], ["Mo", 4.049, 3.062, 3.247], ["Mo", 9.276, 3.043, 3.295], ["Mo", 2.599, 11.061, 3.342], ["Mo", 7.836, 11.071, 3.361], ["Mo", 0.668, 7.048, 3.379], ["Mo", 5.911, 7.057, 3.387], ["Mo", 6.473, 1.914, 4.02], ["Mo", 1.239, 1.919, 4.027], ["Mo", 3.054, 5.972, 4.075], ["Mo", 8.279, 5.95, 4.128], ["Mo", 4.978, 9.93, 4.131], ["Mo", 10.202, 9.928, 4.168], ["Mo", 3.569, 0.813, 4.672], ["Mo", 8.83, 0.798, 4.772], ["Mo", 5.422, 4.854, 4.782], ["Mo", 0.178, 4.837, 4.795], ["Mo", 2.06, 8.748, 4.906], ["Mo", 7.3, 8.793, 4.935], ["Mo", 2.646, 3.885, 5.399], ["Mo", 7.858, 3.827, 5.483], ["Mo", 6.478, 11.793, 5.498], ["Mo", 1.241, 11.752, 5.543], ["Mo", 4.445, 7.625, 5.717], ["Mo", 9.652, 7.645, 5.738], ["Mo", 5.12, 2.644, 6.075], ["Mo", 10.379, 2.575, 6.151], ["Mo", 3.407, 10.434, 6.218], ["Mo", 8.677, 10.534, 6.293], ["Mo", 1.398, 6.347, 6.451], ["Mo", 6.626, 6.377, 6.455], ["Mo", 7.77, 1.96, 7.096], ["Mo", 2.483, 2.295, 7.177], ["Mo", 4.163, 0.361, 7.223], ["Mo", 5.908, 9.67, 7.254], ["Mo", 0.819, 9.581, 7.304], ["Mo", 9.233, 5.087, 7.548], ["Mo", 9.655, 0.095, 7.579], ["Mo", 4.065, 5.078, 7.674], ["Mo", 8.028, 7.876, 7.81], ["Mo", 2.866, 7.806, 7.811], ["Mo", 5.275, 2.779, 8.514], ["Mo", 10.442, 2.847, 8.557], ["Mo", 1.53, 0.324, 8.579], ["Mo", 6.731, 0.208, 8.607], ["C", 5.353, 11.257, 8.632], ["Mo", 10.332, 7.758, 8.934], ["Mo", 3.534, 10.229, 8.946], ["Mo", 5.14, 7.777, 8.957], ["Mo", 8.761, 10.176, 9.001], ["Mo", 1.239, 5.502, 9.12], ["Mo", 6.459, 5.498, 9.128], ["Mo", 7.721, 3.204, 9.536], ["Mo", 2.517, 3.239, 9.622], ["Mo", 3.952, 0.871, 9.886], ["Mo", 9.157, 0.926, 9.935], ["Mo", 0.693, 10.648, 10.071], ["Mo", 2.108, 8.343, 10.305], ["Mo", 6.009, 10.503, 10.339], ["Mo", 7.392, 8.296, 10.358], ["Mo", 8.791, 6.043, 10.418], ["Mo", 3.557, 6.062, 10.42], ["Mo", 4.925, 3.773, 10.811], ["Mo", 10.149, 3.783, 10.848], ["Mo", 1.129, 1.402, 11.101], ["Mo", 6.342, 1.389, 11.104], ["Mo", 3.031, 11.181, 11.367], ["Mo", 8.308, 11.188, 11.402], ["Mo", 9.736, 8.85, 11.567], ["Mo", 4.474, 8.824, 11.573], ["Mo", 0.696, 6.564, 11.742], ["Mo", 5.919, 6.548, 11.753], ["Mo", 7.311, 4.26, 11.999], ["Mo", 2.093, 4.271, 12.015], ["Mo", 8.729, 1.96, 12.316], ["Mo", 3.509, 1.946, 12.317], ["Mo", 10.648, 11.703, 12.581], ["Mo", 5.409, 11.704, 12.607], ["Mo", 1.632, 9.388, 12.8], ["Mo", 6.881, 9.353, 12.875], ["Mo", 3.056, 7.07, 13.009], ["Mo", 8.294, 7.065, 13.019], ["Mo", 4.472, 4.794, 13.251], ["Mo", 9.697, 4.797, 13.26], ["Mo", 5.885, 2.47, 13.532], ["Mo", 0.663, 2.47, 13.537], ["Mo", 2.089, 0.142, 13.813], ["Mo", 7.321, 0.138, 13.82], ["Mo", 4.003, 9.897, 14.06], ["Mo", 9.242, 9.898, 14.066], ["Mo", 10.661, 7.603, 14.281], ["Mo", 5.431, 7.595, 14.286], ["Mo", 1.625, 5.31, 14.501], ["Mo", 6.845, 5.304, 14.501], ["Mo", 8.262, 2.998, 14.757], ["Mo", 3.043, 2.999, 14.758], ["Mo", 9.698, 0.665, 15.031], ["Mo", 4.471, 0.666, 15.039], ["Mo", 1.164, 10.434, 15.296], ["Mo", 6.386, 10.431, 15.303], ["Mo", 2.578, 8.124, 15.53], ["Mo", 7.809, 8.115, 15.545]], "upper_crystal": {"fills_the_heights_above_A": 15.646, "vectors_A": [[-5.225, 0.0, 0.0], [-0.475, -12.0915, 0.0], [1.425, -2.3138, 0.2475]], "atoms_A": [["Mo", 7.801, 8.131, 15.522]]}}, "run_times": ["relaxations of the guest in the boundary's holes, on the learned potential PET-MAD (250 atoms): 528 s on 32 vCPUs (AMD EPYC).", "r²SCAN relaxation of the boundary with its guest, in our DFT code (250 atoms): 20 s on one H200.", "r²SCAN single points of the grains' perfect crystals, in our DFT code, 2 runs (1 atoms): 8 to 16 s each on one H200.", "r²SCAN relaxation of the clean boundary, in our DFT code (248 atoms): 13 s on one H200.", "relaxations of the guest in the perfect crystal's holes, on the learned potential PET-MAD (145 atoms): 44 s on 32 vCPUs (AMD EPYC).", "r²SCAN relaxation of the guest in the perfect crystal, in our DFT code, 2 runs (144 to 145 atoms): 14 to 24 s each on one H200.", "r²SCAN single point of the perfect supercell, in our DFT code, 2 runs (144 atoms): 8 to 79 s each on one H200.", "r²SCAN single point of the guest in the perfect crystal, in our DFT code (145 atoms): 89 s on one H200.", "PBEsol relaxation of the bulk, in our DFT code (1 atoms): 7 s on 16 vCPUs (AMD EPYC).", "PBEsol single point of the guest in the perfect crystal, in our DFT code (145 atoms): 55 s on one H200.", "PBEsol single point of the perfect supercell, in our DFT code (144 atoms): 38 s on one H200.", "RPBE relaxation of the bulk, in our DFT code (1 atoms): 9 s on 16 vCPUs (AMD EPYC).", "RPBE single point of the guest in the perfect crystal, in our DFT code (145 atoms): 60 s on one H100.", "RPBE single point of the perfect supercell, in our DFT code (144 atoms): 38 s on one H200.", "r²SCAN single point of the bicrystal with its guests, in our DFT code (250 atoms): 192 s on one H200.", "PBEsol single point of the bicrystal with its guests, in our DFT code (250 atoms): 94 s on one H200.", "PBEsol single points of the grains' perfect crystals, in our DFT code (1 atoms): 12 s on one H200.", "RPBE single point of the bicrystal with its guests, in our DFT code (250 atoms): 97 s on one H200.", "RPBE single points of the grains' perfect crystals, in our DFT code (1 atoms): 26 s on one H200.", "r²SCAN single point of the bicrystal, in our DFT code (248 atoms): 186 s on one H200.", "PBEsol single point of the bicrystal, in our DFT code (248 atoms): 91 s on one H200.", "RPBE single point of the bicrystal, in our DFT code (248 atoms): 102 s on one H200.", "r²SCAN transmission in our DFT code (367 atoms): 620 s on one H100.", "PBEsol transmission in our DFT code, 2 runs (366 to 367 atoms): 317 to 330 s each on one H200.", "LAK transmission in our DFT code, 2 runs (366 to 367 atoms): 390 to 398 s each on one H200.", "r²SCAN transmission in our DFT code (366 atoms): 341 s on one H200.", "r²SCAN relaxation of the boundary with its guests taken out again, in our DFT code (248 atoms): 22 s on one H200."]}